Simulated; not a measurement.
{"formula": "SbTeSe3", "space_group": "P2_1/m", "property": "relaxed structure and formation energy", "method": {"name": "r²SCAN+rVV10", "program": "dft", "known_error": "On layered crystals in our tests, it missed measured formation enthalpies by 0.08 eV per atom and volumes by 1.9% on average. Its competing phases and elements may have used one too. Put on one zero, their energies agreed within 0.13 meV per atom in nine of ten, but about one magnetic run in fifty ended in another state."}, "notes": ["A learned potential took the relaxation's first steps, and DFT finished it. No distortion of lower symmetry was looked for, except any that an order of spins or orbitals brings, so the crystal may be unstable against one.", "The values with spin–orbit coupling rest on a further run, with no atom moved. All the others leave it out.", "The hull is built from a list of measured and predicted phases of these elements, in the same method. Most of those were relaxed by a learned potential and then loosely by DFT, which in a few left the potential's cell as it was.", "The states at the Fermi level are averaged over about 0.1 eV.", "A label such as Se1 counts that element's sites, in the structure's order.", "The formation energy is relative to rhombohedral Sb, trigonal Te and trigonal Se.", "Our list of phases has no other structure of this formula, so none was compared."], "structure": {"cell": {"a": 6.328, "b": 4.156, "c": 11.437, "beta": 97.55}, "sites": [["Sb", "2e", 0.257, 0.25, 0.0108], ["Te", "2e", 0.3717, 0.25, 0.3581], ["Se", "2e", 0.5635, 0.25, 0.834], ["Se", "2e", 0.7341, 0.25, 0.4579], ["Se", "2e", 0.9243, 0.25, 0.1348]], "relaxed_in": "r²SCAN+rVV10", "before_relaxation": {"source": "a calculated one from the Alexandria database", "space_group": "P2_1/m", "cell": {"a": 6.729, "b": 4.297, "c": 11.084, "beta": 100.38}, "sites": [["Sb", "2e", 0.2452, 0.25, 0.0037], ["Te", "2e", 0.3851, 0.25, 0.3504], ["Se", "2e", 0.561, 0.25, 0.8318], ["Se", "2e", 0.7295, 0.25, 0.4785], ["Se", "2e", 0.9464, 0.25, 0.1416]]}}, "values": {"formation_energy_eV_per_atom": -0.043, "energy_above_hull_meV_per_atom": 109, "cohesive_energy_eV_per_atom": 2.72, "band_gap_eV": 0.0, "states_at_fermi_level_per_eV_per_atom": 0.39, "unenhanced_sommerfeld_coefficient_mJ_per_K2_per_mol_of_atoms": 0.92, "density_g_per_cm3": 5.42, "volume_Å3_per_atom": 29.82, "magnetic_order": "none", "formation_energy_with_spin_orbit_eV_per_atom": -0.039, "band_gap_with_spin_orbit_eV": 0.0, "states_at_fermi_level_with_spin_orbit_per_eV_per_atom": 0.39, "dimensions_of_bonding": 2, "is_polar": false, "nearest_neighbours_Å": {"Te–Se": 2.42, "Sb–Se": 2.69}, "neighbours": {"Sb": "6 Se at 2.69 to 2.98 Å [SbSe₆ octahedron, uneven bonds, angles 81 to 100°]", "Te": "5 Se (1 at 2.42 and 4 at 3.09 Å) [TeSe₅ square pyramid]", "Se1": "3 Sb (2 at 2.87 and 1 at 2.98 Å) and 2 Te at 3.09 Å", "Se2": "1 Te at 2.42 Å", "Se3": "3 Sb (1 at 2.69 and 2 at 2.81 Å)"}, "shortest_distances_of_other_pairs_Å": {"Sb–Sb": 3.75}, "lowest_mixture_of_other_formulas": [{"formula": "SbSe2", "space_group": "C2/m", "share_of_atoms": 0.6, "formation_energy_eV_per_atom": -0.242, "structure_is_by_analogy": true}, {"formula": "Te2Se", "space_group": "C2", "share_of_atoms": 0.2, "formation_energy_eV_per_atom": -0.019, "structure_is_from": "our own calculations"}, {"formula": "TeSe2", "space_group": "C2", "share_of_atoms": 0.2, "formation_energy_eV_per_atom": -0.014, "structure_is_from": "the Materials Project"}], "energy_above_that_mixture_meV_per_atom": 109}, "notes_on_the_results": {"notes": ["Through its 6 Se, Sb shares edges with 6 Sb and 1 Te, and corners with 4 Te. Through its 5 Se, Te shares edges with 1 Sb and 4 Te, and corners with 4 Sb.", "The strongest bonds, judged by their lengths, form layers and separate TeSe groups, and the shortest contact between those is Te–Se at 3.09 Å.", "No lower state came from starting with parallel or opposed spins."]}, "run_times": {"relaxation_and_ground_state": ["The learned potential PET-MAD, first guess at the structure, which DFT may not use (10 atoms): 11 s on 4 vCPUs (AMD EPYC).", "r²SCAN+rVV10 single point, 11 runs: from 9 s (10 atoms, 126 k-points, light settings) to 3.6 min (20 atoms, 63 k-points, spin-polarised, light settings) on 4 vCPUs, summing to 9.5 min.", "r²SCAN+rVV10 single point (10 atoms, 135 k-points, light settings): 7 s on 16 vCPUs (Intel Xeon).", "r²SCAN+rVV10 relaxation (10 atoms, 140 k-points, 12 steps): 37 s on 4 vCPUs (AMD EPYC 9R05).", "r²SCAN+rVV10 relaxation, 2 runs (10 atoms): 3 s (140 k-points, 2 steps) and 5 s (288 k-points, 7 steps) on one H100 GPU.", "r²SCAN+rVV10 single point with band energies (10 atoms, 168 k-points, bands at 225 k-points): 57 s on 4 vCPUs (Intel Xeon Platinum 8488C).", "r²SCAN+rVV10 single point with density of states (10 atoms, 72 k-points, 576-point k-mesh for the density of states): 86 s on 4 vCPUs (AMD EPYC 7R13).", "r²SCAN+rVV10+SOC single point with density of states (10 atoms, 72 k-points, 576-point k-mesh for the density of states): 37 s on 16 vCPUs (AMD EPYC).", "Together these used 63 vCPU-minutes and 8 s of an H100."]}}